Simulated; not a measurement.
{"formula": "ErCu4Au", "space_group": "F-43m", "property": "electric field gradients and quadrupole couplings", "method": {"name": "r²SCAN", "program": "our DFT code", "known_error": "In our tests on 74 crystals, 83 quadrupole couplings of various elements lay typically 10% from the measured ones, and within 25% four times in five, though small ones can be far off."}, "notes": ["The gradients are for atoms at rest. Vzz is the tensor's principal value of largest size. A coupling is the size of eQVzz/h, for the isotope's tabulated quadrupole moment Q (Stone, IAEA, INDC(NDS)-0833, 2021).", "Spin–orbit coupling is left out, which can move the gradients at and beside Au. In our tests it moved some heavy elements' by next to nothing, and Bi's in Bi₂Se₃ by over half.", "In our tests on five metals of lanthanides with 4f in the core, each relaxed in both codes, our DFT code's and VASP's gradients at atoms other than the lanthanide and Pt differed by up to a quarter, and small ones and their asymmetries by more.", "Any hyperfine field from the 4f moments of Er is left out.", "The remaining notes are on the crystal's structure and ground state.", "Er is calculated as trivalent, with its 4f electrons held in the core, so their moment and levels are left out. Its PAW file is pslibrary's, regenerated with an added f projector that was set by agreement with VASP.", "The ground state's values with spin–orbit coupling are our DFT code's without it, plus the changes that VASP finds in r²SCAN, since our DFT code can't add it with our PAW files that hold 4f electrons in the core."], "structure": {"cell": {"a": 7.022}, "sites": [["Er", "4a", 0, 0, 0], ["Cu", "16e", 0.6243, 0.6243, 0.6243], ["Au", "4c", 0.25, 0.25, 0.25]], "relaxed_in": "r²SCAN", "starting_structure": "a calculated one from the Materials Project"}, "values": {"sites": {"Er": {"Vzz_1e21_V_per_m2": 0.0}, "Cu": {"Vzz_1e21_V_per_m2": -3.81, "asymmetry": 0.0, "Vzz_axis": "along ⟨111⟩", "isotope": "63Cu", "quadrupole_coupling_size_MHz": 20.2, "highest_NQR_line_MHz": 10.1}, "Au": {"Vzz_1e21_V_per_m2": 0.0}}}, "ground_state": {"method": "r²SCAN", "program": "our DFT code", "energy_above_hull_meV_per_atom": 0, "magnetic_order_without_4f_moments": "none"}, "notes_on_the_results": {"notes": ["Among the atoms of Cu, Vzz lies along 4 different directions.", "By Löwdin's projections, Cu's d orbitals hold 9.76 electrons, and dxy + dx²−y² − (dxz + dyz)/2 − dz² is 0.00, with z along the axis of Vzz. These counts move charge from anions to cations, so they compare only between sites with like neighbours, and to about 0.03 electron. A positive imbalance makes Vzz more positive, but uneven p orbitals, which aren't counted, often outweigh it."]}, "run_times": {"this_property": ["Our DFT code, r²SCAN single point with electric field gradients, 2 runs (6 atoms): 18 s (13×13×13 k-mesh) and 29 s (17×17×17 k-mesh) on 4 vCPUs (AMD EPYC).", "Our DFT code, r²SCAN single point (6 atoms, 1,024 k-points): 10 s on 4 vCPUs (AMD EPYC).", "Together these used 3.8 vCPU-minutes."]}}